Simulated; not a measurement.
{"material": "WTeS on MgPSe₃", "family": "stacked monolayers of unlike semiconductors", "design": {"first": "MgPSe3", "second": "WTeS"}, "what": "The band offsets of one monolayer on another. The barrier for an electron is the second sheet's conduction edge less the first's, and for a hole the first's valence edge less the second's. Where a sheet's two faces are of different elements, the one named last faces the other sheet. A polar sheet's free structure may be given either way up. No sheet's stability was tested. Structures are Cartesian, in Å.", "method": "Each free sheet is relaxed in r²SCAN+rVV10 within its structure type, after a rough relaxation in PBEsol. Its band edges against the vacuum are HSE06's, with r²SCAN's shift by spin–orbit coupling. A slightly strained common cell, relaxed in r²SCAN+rVV10, adds the dipole that joining makes. It stands for a twisted or incommensurate stack, on which the spacing and binding depend. The sheets' mixing of states and screening of each other are left out, as are excitons, and an alloy is one ordered cell. All is in VASP, without spin polarisation.", "check_against_measurements": {"summary": "No barrier for electrons was scored against a measurement in this family. Five between dichalcogenides of Mo, W or Pt were missed by 0.07 eV on average (Baranowski 2017, Li 2021, Catanzaro 2023, Zhao 2024, Zhang 2025). The one that was found for another sheet, from MoS₂ into BN, is converted from two measurements for holes that disagree (Xing 2020, Huberich 2026), and the calculation is 1.3 eV under their mean. The barrier for holes failed its check, mostly through doubtful measurements that it missed by up to 2.8 eV, as from WSe₂ into SnS₂ (Zribi 2019). It was 0.4 to 0.5 eV too small into BN from three dichalcogenides (Ulstrup 2019, Sushko 2020, Magorrian 2022), and 0.4 too large from MoSe₂ into PbI₂ (Xiao 2020). From WS₂ into GaS it is 0.97 eV, against 0.58 for stoichiometric GaS and 0.92 for a sulphur-poor film (Lu 2021). The least change below is a guess from those misses. No binding energy was checked.", "properties": {"barrier for electrons": {"bar": "unchecked", "least_change_taken_as_resolved": "0.6 eV"}}, "failed": {"barrier for holes": "an error in a change of 1.12 eV, against a bar of 0.35 and 1.07 for predicting no change, mostly through three doubtful measurements among nine"}}, "caution": "Some of these results are doubtful; see the notes after them.", "first": {"name": "MgPSe3", "formula": "MgPSe3", "structure_type": "a honeycomb of cations around pairs of P, like FePS₃", "edges_against_the_facing_vacuum_eV": {"r2SCAN": {"valence": -6.243, "conduction": -3.747}, "HSE06": {"valence": -6.587, "conduction": -3.539}, "HSE06_with_spin_orbit_shift": {"valence": -6.573, "conduction": -3.535}}, "edges_in_this_cell's_zone": ["K", "K"], "gap_eV": 3.039, "least_direct_gap_eV": 3.039, "vacuum_rise_from_far_to_facing_side_eV": -0.0, "before_relaxing": {"symbols": ["Mg", "Mg", "Se", "Se", "Se", "Se", "Se", "Se", "P", "P"], "cell": [[6.404, 0.0, 0.0], [-3.202, 5.546027, 0.0], [0.0, 0.0, 17.430287]], "positions": [[0.0, 0.0, 8.74005], [3.202, 1.848676, 8.690238], [1.034246, 1.860877, 7.0], [-1.07331, 1.883431, 10.430287], [-2.107556, 3.719905, 7.0], [-1.034246, 5.533825, 10.430287], [1.07331, 5.511272, 7.0], [2.107556, 3.674797, 10.430287], [0.0, 3.697351, 7.608513], [0.0, 3.697351, 9.821775]]}, "relaxed": {"symbols": ["Mg", "Mg", "Se", "Se", "Se", "Se", "Se", "Se", "P", "P"], "cell": [[6.390194, -0.0, 0.0], [-3.195097, 5.53407, 0.0], [0.0, 0.0, 17.432024]], "positions": [[0.0, 0.0, 8.762135], [3.195097, 1.84469, 8.66989], [1.029954, 1.853547, 7.0], [5.315292, 1.879497, 10.432025], [-2.104855, 3.715331, 7.0], [2.165143, -0.008857, 10.432025], [1.074901, 5.499263, 7.0], [2.104855, 3.663429, 10.432025], [0.0, 3.68938, 7.608555], [0.0, 3.68938, 9.82347]]}}, "second": {"name": "WTeS", "formula": "WTeS", "structure_type": "trigonal prisms, like MoS₂", "edges_against_the_facing_vacuum_eV": {"r2SCAN": {"valence": -5.868, "conduction": -4.512}, "HSE06": {"valence": -6.12, "conduction": -4.383}, "HSE06_with_spin_orbit_shift": {"valence": -6.078, "conduction": -4.428}}, "edges_in_this_cell's_zone": ["0.06 Å⁻¹ from Γ", "K"], "gap_eV": 1.649, "least_direct_gap_eV": 1.746, "vacuum_rise_from_far_to_facing_side_eV": 1.481, "before_relaxing": {"symbols": ["S", "W", "Te"], "cell": [[3.1702, 0.0, 0.0], [-1.5851, 2.745474, 0.0], [0.0, 0.0, 17.635568]], "positions": [[0.0, 1.830316, 7.0], [0.0, 0.0, 8.583144], [0.0, 1.830316, 10.635568]]}, "relaxed": {"symbols": ["S", "W", "Te"], "cell": [[3.349885, 0.0, 0.0], [-1.674943, 2.901086, 0.0], [0.0, 0.0, 17.371237]], "positions": [[-0.0, 1.934057, 7.0], [-0.0, 0.0, 8.476005], [-0.0, 1.934057, 10.371237]]}}, "alignment": "type I, with both carriers lowest in WTeS", "barriers_from_first_into_second_eV": {"electron": -0.814, "hole": -0.576}, "stack": {"principal_strains": [[-0.0271, -0.0271], [0.0295, 0.0295]], "spacing_A": 3.51, "rigid_binding_meV_per_A2": 14.91, "rise_of_second_sheet_by_the_dipole_eV": 0.08, "before_relaxing": {"symbols": ["Mg", "Mg", "Se", "Se", "Se", "Se", "Se", "Se", "P", "P", "Mg", "Mg", "Se", "Se", "Se", "Se", "Se", "Se", "P", "P", "Mg", "Mg", "Se", "Se", "Se", "Se", "Se", "Se", "P", "P", "Mg", "Mg", "Se", "Se", "Se", "Se", "Se", "Se", "P", "P", "S", "W", "Te", "S", "W", "Te", "S", "W", "Te", "S", "W", "Te", "S", "W", "Te", "S", "W", "Te", "S", "W", "Te", "S", "W", "Te", "S", "W", "Te", "S", "W", "Te", "S", "W", "Te", "S", "W", "Te", "S", "W", "Te"], "cell": [[12.434243, 0.0, 0.0], [-6.217121, 10.768371, 0.0], [0.0, 0.0, 24.142262]], "positions": [[0.0, 0.0, 8.762135], [3.108561, 1.794728, 8.66989], [1.002059, 1.803346, 7.0], [5.171332, 1.828593, 10.432025], [-2.047847, 3.614705, 7.0], [-4.110619, 10.759754, 10.432025], [1.045789, 5.350321, 7.0], [2.047847, 3.564209, 10.432025], [0.0, 3.589457, 7.608555], [0.0, 3.589457, 9.82347], [-3.10856, 5.384185, 8.762135], [1e-06, 7.178914, 8.66989], [-2.106502, 7.187531, 7.0], [2.062772, 7.212778, 10.432025], [-5.156407, 8.998891, 7.0], [-1.002058, 5.375568, 10.432025], [-2.062772, 10.734507, 7.0], [-1.060713, 8.948394, 10.432025], [-3.10856, 8.973642, 7.608555], [-3.10856, 8.973642, 9.82347], [6.217122, 0.0, 8.762135], [9.325682, 1.794728, 8.66989], [7.21918, 1.803346, 7.0], [-1.045789, 1.828593, 10.432025], [4.169275, 3.614705, 7.0], [2.106503, 10.759754, 10.432025], [7.26291, 5.350321, 7.0], [8.264969, 3.564209, 10.432025], [6.217122, 3.589457, 7.608555], [6.217122, 3.589457, 9.82347], [3.108561, 5.384185, 8.762135], [6.217122, 7.178914, 8.66989], [4.11062, 7.187531, 7.0], [-4.154349, 7.212778, 10.432025], [1.060715, 8.998891, 7.0], [5.215063, 5.375568, 10.432025], [4.15435, 10.734507, 7.0], [5.156408, 8.948394, 10.432025], [3.108562, 8.973642, 7.608555], [3.108562, 8.973642, 9.82347], [8.918322, 1.274449, 13.771025], [10.353043, 2.655009, 15.24703], [8.918322, 1.274449, 17.142262], [6.527122, 3.759457, 13.771025], [7.961842, 5.140017, 15.24703], [6.527122, 3.759457, 17.142262], [5.570641, 0.446113, 13.771025], [7.005362, 1.826672, 15.24703], [5.570641, 0.446113, 17.142262], [4.135921, 6.244466, 13.771025], [5.570642, 7.625026, 15.24703], [4.135921, 6.244466, 17.142262], [3.179441, 2.931121, 13.771025], [4.614161, 4.311681, 15.24703], [3.179441, 2.931121, 17.142262], [-3.99416, 10.386147, 13.771025], [3.657681, 0.998336, 15.24703], [-3.99416, 10.386147, 17.142262], [1.744721, 8.729475, 13.771025], [3.179442, 10.110035, 15.24703], [1.744721, 8.729475, 17.142262], [0.788241, 5.41613, 13.771025], [2.222961, 6.79669, 15.24703], [0.788241, 5.41613, 17.142262], [-0.16824, 2.102785, 13.771025], [1.266481, 3.483345, 15.24703], [-0.16824, 2.102785, 17.142262], [5.092402, 9.557811, 13.771025], [0.31, 0.17, 15.24703], [5.092402, 9.557811, 17.142262], [-1.60296, 7.901139, 13.771025], [-0.168239, 9.281698, 15.24703], [-1.60296, 7.901139, 17.142262], [9.874803, 4.587794, 13.771025], [-1.12472, 5.968354, 15.24703], [9.874803, 4.587794, 17.142262], [7.483602, 7.072802, 13.771025], [-3.51592, 8.453362, 15.24703], [7.483602, 7.072802, 17.142262]]}, "relaxed": {"symbols": ["Mg", "Mg", "Se", "Se", "Se", "Se", "Se", "Se", "P", "P", "Mg", "Mg", "Se", "Se", "Se", "Se", "Se", "Se", "P", "P", "Mg", "Mg", "Se", "Se", "Se", "Se", "Se", "Se", "P", "P", "Mg", "Mg", "Se", "Se", "Se", "Se", "Se", "Se", "P", "P", "S", "W", "Te", "S", "W", "Te", "S", "W", "Te", "S", "W", "Te", "S", "W", "Te", "S", "W", "Te", "S", "W", "Te", "S", "W", "Te", "S", "W", "Te", "S", "W", "Te", "S", "W", "Te", "S", "W", "Te", "S", "W", "Te"], "cell": [[12.434243, 0.0, 0.0], [-6.217121, 10.768371, 0.0], [0.0, 0.0, 24.304347]], "positions": [[-0.000773, 0.000914, 8.770953], [3.108597, 1.794832, 8.715085], [1.02429, 1.776403, 7.002147], [5.157579, 1.794438, 10.497745], [-2.085004, 3.609809, 7.001442], [-4.136403, 10.796337, 10.474606], [1.059169, 5.384392, 7.003493], [2.081734, 3.56971, 10.50035], [-0.001476, 3.589932, 7.639551], [-0.002877, 3.590844, 9.867174], [-3.106654, 5.383556, 8.772003], [3e-05, 7.178649, 8.716303], [-2.082724, 7.158821, 7.001845], [2.049507, 7.170008, 10.497605], [-5.191698, 8.992835, 7.0015], [-1.029147, 5.408259, 10.496131], [-2.048421, 10.770359, 7.0], [-1.017968, 8.963884, 10.489616], [-3.106959, 8.974921, 7.635627], [-3.105197, 8.976091, 9.860226], [6.216803, 0.001843, 8.771945], [9.325359, 1.794651, 8.715617], [7.242209, 1.774435, 7.003251], [-1.069706, 1.790297, 10.483278], [4.133252, 3.609739, 7.004579], [2.081875, 10.786545, 10.498154], [7.276401, 5.384451, 7.003267], [8.305957, 3.570657, 10.498393], [6.217869, 3.589473, 7.64145], [6.218777, 3.590242, 9.869698], [3.109095, 5.385339, 8.772875], [6.216992, 7.178383, 8.714923], [4.132902, 7.158268, 7.001799], [-4.161692, 7.178684, 10.489581], [1.023625, 8.993206, 7.002196], [5.192315, 5.405043, 10.499985], [4.1665, 10.767714, 7.002498], [5.197246, 8.946512, 10.478956], [3.10729, 8.972646, 7.638922], [3.106232, 8.969415, 9.865443], [8.920637, 1.278037, 13.999599], [10.354867, 2.655301, 15.444258], [8.917386, 1.276492, 17.299815], [6.524364, 3.760321, 13.995612], [7.961177, 5.137898, 15.443233], [6.526493, 3.758519, 17.297736], [5.569794, 0.439628, 13.996295], [7.004618, 1.825908, 15.440595], [5.571895, 0.445081, 17.298948], [4.132977, 6.248615, 13.999484], [5.568297, 7.626028, 15.447898], [4.134294, 6.24464, 17.300394], [3.183922, 2.928902, 14.000758], [4.614052, 4.313682, 15.442541], [3.181052, 2.931686, 17.30016], [-3.99295, 10.380105, 14.014783], [3.660984, 0.996779, 15.445714], [-3.99247, 10.385708, 17.303705], [1.743118, 8.732536, 13.999198], [3.178144, 10.113703, 15.445591], [1.743902, 8.730172, 17.299388], [0.790674, 5.41765, 13.994249], [2.221808, 6.798244, 15.443038], [0.788224, 5.417027, 17.299209], [-0.160585, 2.104127, 14.005687], [1.269622, 3.48483, 15.44455], [-0.167721, 2.104874, 17.302885], [5.092617, 9.564209, 14.011104], [0.310458, 0.171419, 15.450649], [5.09086, 9.558552, 17.304347], [-1.607547, 7.894416, 14.001126], [-0.170573, 9.278806, 15.443444], [-1.601837, 7.898851, 17.301845], [-2.558936, 4.586146, 13.997765], [-1.124326, 5.96659, 15.443039], [-2.559702, 4.587148, 17.298975], [7.477637, 7.070954, 14.007791], [-3.515826, 8.448201, 15.448804], [7.48313, 7.070526, 17.302745]]}}, "notes_on_the_results": {"warnings": ["One barrier is too near zero for this method to settle the type of alignment."]}, "run_times": ["r²SCAN+rVV10 relaxation of a free sheet in VASP, on 5×5 k-points (10 atoms): 981 s on 16 vCPUs (AMD EPYC).", "r²SCAN and HSE06 bands of a free sheet in VASP, on 6×6 k-points (10 atoms): 376 s on 60 vCPUs (AMD EPYC).", "r²SCAN bands of a free sheet with spin–orbit coupling in VASP, on 6×6 k-points (10 atoms): 113 s on 60 vCPUs (AMD EPYC).", "r²SCAN+rVV10 relaxation of a free sheet in VASP, on 10×10 k-points (3 atoms): 247 s on 16 vCPUs (Intel Xeon).", "r²SCAN and HSE06 bands of a free sheet in VASP, on 18×18 k-points (3 atoms): 421 s on 16 vCPUs (AMD EPYC).", "r²SCAN bands of a free sheet with spin–orbit coupling in VASP, on 36×36 k-points (3 atoms): 406 s on 16 vCPUs (Intel Xeon).", "r²SCAN+rVV10 search for the stack's spacing in VASP, on 2×2 k-points (79 atoms): 1,627 s on 60 vCPUs (Intel Xeon).", "r²SCAN+rVV10 relaxation of the stack in VASP, on 2×2 k-points (79 atoms): 1,397 s on 60 vCPUs (Intel Xeon).", "r²SCAN+rVV10 energy and dipole of the stack in VASP, on 2×2 k-points (79 atoms): 954 s on 60 vCPUs (AMD EPYC).", "r²SCAN+rVV10 energy and dipole of the stack's lower sheet in VASP, on 2×2 k-points (40 atoms): 476 s on 60 vCPUs (AMD EPYC).", "r²SCAN+rVV10 energy and dipole of the stack's upper sheet in VASP, on 2×2 k-points (39 atoms): 390 s on 60 vCPUs (AMD EPYC)."]}